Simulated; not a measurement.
{"formula": "In2GeS", "space_group": "I-42d", "property": "vacancy", "of": {"defect": "S vacancy", "charge": 0}, "method": {"name": "r²SCAN+rVV10 supercell, relaxed in a fixed cell", "program": "dft", "known_error": "In 25 pure metals the vacancy's energy was 0.3 eV from the measured one on average and up to 1.1 eV off, and five vacancies other than O's in compounds with a gap were 0.2 to 1.1 eV too low; no alloy or metallic compound was checked, and of magnetic compounds only two oxides, whose O vacancies were 0.3 and 0.9 eV too high."}, "notes": ["It is in a supercell of 64 atoms that repeats every 12.0 Å.", "In the compound the chemical potential of S is at most its element's, and wherever it is lower, the vacancy costs less by as much.", "Only the neutral defect was calculated, though in a crystal with a gap a charged one may cost less."], "caution": "Some of these results are doubtful; see the notes after them.", "structure": {"cell": {"a": 5.979, "c": 12.264}, "sites": [["In", "8d", 0.2425, 0.25, 0.125], ["Ge", "4a", 0, 0, 0], ["S", "4b", 0, 0, 0.5]], "relaxed_in": "r²SCAN+rVV10", "starting_structure": "a calculated one from the Alexandria database"}, "values": {"formation_energy_with_its_atom_put_in_its_element_eV": 2.9, "element_as": "orthorhombic S₈ (space group Fddd)", "change_of_net_moment_muB": 0.0}, "ground_state": {"method": "r²SCAN+rVV10", "program": "dft", "energy_above_hull_meV_per_atom": 33, "magnetic_order": "none"}, "notes_on_the_results": {"notes": ["With no atom moved, it would take 3.27 eV in a run without spin, and perhaps far less with spin. In the unrelaxed cell, electrons or holes crowd the bands, for which our own rough estimate has taken 0.15 eV off. Without such corrections, relaxing gains 0.52 eV.", "Relaxing moves the nearest atoms: 4 In by between 0.56 Å inwards and 0.27 Å outwards. The only distance that shortens by 0.4 Å or more, to under 3.6 Å, is In–In, from 4.29 to 3.04 Å.", "The crystal's gap in r²SCAN+rVV10 is 0.40 eV, and the vacancy leaves no level deep in it, and no free electrons or holes. Its filled levels lie in the valence band or near it, so any electrons that it frees lie that low, which doesn't rule out a deep donor.", "A learned potential (PET-OMat) gave DFT its first guess. It also pushed the atoms around this vacancy to look for other minima, and the lowest that it reached in that way led DFT to the form that counts. Such a search can miss a still lower one. Also relaxed: the same site from its first guess, 0.16 eV higher (its largest move is In's 0.34 Å).", "The remaining notes are on the crystal's structure and ground state.", "In r²SCAN+rVV10, a gap as narrow as this crystal's is often half the real one, or less."]}, "run_times": {"this_property": ["The learned potential PET-OMat, relaxations of a supercell with a vacancy (63 atoms, 1 defect position): 62 s on 16 vCPUs (AMD EPYC).", "r²SCAN+rVV10 relaxation in a fixed cell, 4 runs (9 k-points): from 36 s (63 atoms, 5 steps) to 80 s (63 atoms, 7 steps) on 16 vCPUs (AMD EPYC), summing to 3.7 min.", "r²SCAN+rVV10 single point, 8 runs (63 atoms): from 21 s (9 k-points) to 65 s (32 k-points) on 16 vCPUs (AMD EPYC), summing to 6.3 min.", "r²SCAN+rVV10 single point, 2 runs (8 atoms): 8 s (72 k-points) and 11 s (256 k-points) on 4 vCPUs (AMD EPYC).", "Together these used 3.0 vCPU-hours.", "Its runs, timed or not, include those on the perfect crystal, but not any shared ones behind its element's energy."]}}